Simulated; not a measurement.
{"formula": "Sr3Ge2O7", "space_group": "I4/mmm", "property": "dielectric response", "method": {"name": "r²SCAN perturbation theory, at 0 K", "program": "dft", "known_error": "In our tests against measurements, in r²SCAN, electronic permittivities of main-group and closed-shell compounds were typically 4% too high (65 crystals), and static ones under 20 were 4% off (85, mostly measured at room temperature)."}, "notes": ["The indices and the reflectance, at normal incidence, hold well below the gap and above the vibrations, and the polarisability is by Clausius and Mossotti's relation. A single permittivity is a mean over directions, and the single index and the reflectance follow from the mean electronic permittivity. The principal indices are listed lowest first, and the birefringence is their spread.", "Tensors have x along a and y in the plane of a and b, and a Born tensor is that of the atom at its site's listed position, with a row for each direction of the field. An element's sites are numbered in the structure's order.", "The listed frequencies are harmonic, at Γ and transverse, with each degenerate set given once. Stability away from Γ wasn't calculated.", "The remaining notes are on the crystal's structure and ground state.", "The gap in r²SCAN is typically 20 to 30% too narrow, by our tests."], "structure": {"cell": {"a": 3.823, "c": 19.938}, "sites": [["Sr", "2a", 0, 0, 0], ["Sr", "4e", 0, 0, 0.1838], ["Ge", "4e", 0, 0, 0.404], ["O", "2b", 0, 0, 0.5], ["O", "4e", 0, 0, 0.3094], ["O", "8g", 0, 0.5, 0.0947]], "relaxed_in": "r²SCAN", "starting_structure": "a calculated one from the Open Quantum Materials Database"}, "values": {"static_permittivity": 16.8, "electronic_permittivity": 3.92, "ionic_permittivity": 12.9, "refractive_index": 1.98, "principal_refractive_indices": [1.973, 1.984, 1.984], "birefringence": 0.01, "reflectance_below_the_gap": 0.108, "electronic_polarisability_Å3_per_formula_unit": 17.2, "static_permittivity_tensor": [[19.0, 0, 0], [0, 19.0, 0], [0, 0, 12.5]], "electronic_permittivity_tensor": [[3.93, 0, 0], [0, 3.93, 0], [0, 0, 3.89]], "born_charges_e": [{"site": "Sr1", "mean": 2.51, "tensor": [[2.58, 0, 0], [0, 2.58, 0], [0, 0, 2.38]]}, {"site": "Sr2", "mean": 2.49, "tensor": [[2.4, 0, 0], [0, 2.4, 0], [0, 0, 2.67]]}, {"site": "Ge", "mean": 4.33, "tensor": [[4.54, 0, 0], [0, 4.54, 0], [0, 0, 3.92]]}, {"site": "O1", "mean": -2.28, "tensor": [[-1.76, 0, 0], [0, -1.76, 0], [0, 0, -3.31]]}, {"site": "O2", "mean": -2.25, "tensor": [[-1.99, 0, 0], [0, -1.99, 0], [0, 0, -2.78]]}, {"site": "O3", "mean": -2.35, "tensor": [[-3.51, 0, 0], [0, -1.85, 0], [0, 0, -1.67]]}], "infrared_active_frequencies_cm-1": [124, 178, 189, 201, 272, 304, 315, 364, 558, 610, 679], "permittivity_that_each_adds": [0.0, 2.42, 0.0, 1.02, 6.44, 0.65, 0.13, 1.58, 0.23, 0.39, 0.03], "other_optical_frequencies_cm-1": [105, 178, 183, 239, 291, 316, 322, 336, 491, 606, 611], "highest_polar_longitudinal_frequency_cm-1": 715}, "ground_state": {"method": "r²SCAN", "program": "dft", "energy_above_hull_meV_per_atom": 76, "magnetic_order": "none"}, "notes_on_the_results": {"notes": ["Of the 12.9 that the ions add to the mean permittivity, 6.44 comes from the vibration at 272 cm⁻¹ (kinetic energy 64% O and 36% Ge), 2.42 from that at 178 cm⁻¹ (50% Sr, 30% Ge and 20% O) and 1.58 from that at 364 cm⁻¹ (63% O and 37% Ge). The polar vibrations' mean frequency, weighted by what each adds and taken over inverse squares, is 248 cm⁻¹.", "The lowest optical vibration's kinetic energy is 67% Sr, 22% Ge and 11% O, and the highest one's 97% O.", "The structure's symmetry forbids piezoelectricity."]}, "run_times": {"this_property": ["r²SCAN DFPT Γ-point phonons, permittivity and Born charges with their ground state (12 atoms, 100 k-points, further k-points of its own for the field's response): 74 s on 4 vCPUs (Intel Xeon Platinum 8375C)."]}}